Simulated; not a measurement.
{"formula": "Ca12MgCu5", "space_group": "Immm", "property": "electric field gradients and quadrupole couplings", "method": {"name": "r²SCAN", "program": "dft", "known_error": "In our tests on 74 crystals, 83 quadrupole couplings of various elements lay typically 10% from the measured ones, and within 25% four times in five, though small ones can be far off."}, "notes": ["The gradients are for atoms at rest. Vzz is the tensor's principal value of largest size. A coupling is the size of eQVzz/h, for the isotope's tabulated quadrupole moment Q (Stone, IAEA, INDC(NDS)-0833, 2021). A site's number counts its element's sites in the structure's order."], "caution": "Some of these results are doubtful; see the notes after them.", "values": {"sites": {"Ca1": {"Vzz_1e21_V_per_m2": 1.21, "asymmetry": 0.36, "isotope": "43Ca", "quadrupole_coupling_size_MHz": 1.19, "highest_NQR_line_MHz": 0.252}, "Ca2": {"Vzz_1e21_V_per_m2": 1.2, "asymmetry": 0.22, "isotope": "43Ca", "quadrupole_coupling_size_MHz": 1.18, "highest_NQR_line_MHz": 0.253}, "Ca3": {"Vzz_1e21_V_per_m2": -1.24, "asymmetry": 0.2, "isotope": "43Ca", "quadrupole_coupling_size_MHz": 1.23, "highest_NQR_line_MHz": 0.262}, "Mg": {"Vzz_1e21_V_per_m2": -0.44, "asymmetry": 0.97, "isotope": "25Mg", "quadrupole_coupling_size_MHz": 2.12, "highest_NQR_line_MHz": 0.563}, "Cu1": {"Vzz_1e21_V_per_m2": -2.63, "asymmetry": 0.06, "Vzz_axis": "along a", "isotope": "63Cu", "quadrupole_coupling_size_MHz": 14.0, "highest_NQR_line_MHz": 7.0}, "Cu2": {"Vzz_1e21_V_per_m2": -2.75, "asymmetry": 0.78, "Vzz_axis": "along b (towards a neighbouring Cu)", "isotope": "63Cu", "quadrupole_coupling_size_MHz": 14.6, "highest_NQR_line_MHz": 8.03}, "Cu3": {"Vzz_1e21_V_per_m2": 2.71, "asymmetry": 0.36, "Vzz_axis": "along a", "isotope": "63Cu", "quadrupole_coupling_size_MHz": 14.4, "highest_NQR_line_MHz": 7.37}}}, "structure": {"cell": {"a": 9.906, "b": 10.098, "c": 10.89}, "sites": [["Ca", "8l", 0, 0.191, 0.2813], ["Ca", "8m", 0.3069, 0, 0.1774], ["Ca", "8n", 0.2115, 0.3182, 0], ["Mg", "2a", 0, 0, 0], ["Cu", "2c", 0.5, 0.5, 0], ["Cu", "4h", 0, 0.3772, 0.5], ["Cu", "4j", 0.5, 0, 0.3886]], "relaxed_in": "r²SCAN", "starting_structure": "a calculated one from the Alexandria database"}, "ground_state": {"method": "r²SCAN", "program": "dft", "energy_above_hull_meV_per_atom": 38, "magnetic_order": "none"}, "notes_on_the_results": {"notes": ["By Löwdin's projections, Cu1's d orbitals hold 9.80 electrons, and dxy + dx²−y² − (dxz + dyz)/2 − dz² is 0.00, with z along the axis of Vzz; Cu2's d orbitals hold 9.78 electrons, and dxy + dx²−y² − (dxz + dyz)/2 − dz² is 0.00, with z along the axis of Vzz; Cu3's d orbitals hold 9.79 electrons, and dxy + dx²−y² − (dxz + dyz)/2 − dz² is +0.01, with z along the axis of Vzz. These counts move charge from anions to cations, so they compare only between sites with like neighbours, and to about 0.03 electron. A positive imbalance makes Vzz more positive, but uneven p orbitals, which aren't counted, often outweigh it.", "At Ca1, Ca2, Ca3 and Mg, a coarser mesh of k-points may change the gradient by up to a quarter, or by 0.04 × 10²¹ V/m² where it is small.", "Where the asymmetry is near 1, Vzz's sign and axis say little."]}, "run_times": {"this_property": ["r²SCAN single point with electric field gradients, 2 runs (18 atoms): 41 s (192 k-points) and 48 s (7×7×7 k-mesh) on 16 vCPUs (Intel Xeon).", "r²SCAN single point (18 atoms, 192 k-points): 17 s on 16 vCPUs (AMD EPYC).", "Together these used 28 vCPU-minutes."]}}